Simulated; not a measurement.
{"formula": "NaCmMo2O8", "space_group": "I-4", "property": "band gap", "method": {"name": "HSE06, without phonons or spin–orbit coupling, but for the values that name the coupling", "program": "dft", "known_error": "We have no test on such magnets, and in our tests on four magnetic dioxides of actinides HSE06 missed the measured gap by 0.3 eV on average."}, "notes": ["Whether the gap is direct is judged in the zone of the magnetic cell, which is twice as large as the crystal's primitive cell and folds its bands.", "That is with the moments along c, and is only an estimate, since a magnet's band edges may be other states in the two methods.", "The remaining notes are on the crystal's structure and ground state.", "Nearly all the compounds of Cm from which the hull is built are copies of like elements' compounds, so a missing competing phase is likelier than usual.", "r²SCAN can choose the wrong magnetic order, or give one to a crystal that really has none."], "structure": {"cell": {"a": 5.263, "c": 11.435}, "sites": [["Na", "2a", 0, 0, 0], ["Cm", "2c", 0, 0.5, 0.25], ["Mo", "2b", 0, 0, 0.5], ["Mo", "2d", 0, 0.5, 0.75], ["O", "8g", 0.1442, 0.2392, 0.4128], ["O", "8g", 0.1541, 0.7416, 0.8321]], "relaxed_in": "r²SCAN", "starting_structure": "a guess, made by putting other elements into another crystal's structure, with its cell estimated from like compounds, by learned potentials and a fit to DFT's volumes"}, "values": {"band_gap_eV": 4.66, "gap_type": "direct", "least_direct_gap_eV": 4.66, "band_gap_with_spin_orbit_eV": 4.16}, "ground_state": {"method": "r²SCAN", "program": "dft", "energy_above_hull_meV_per_atom": 0, "band_gap_eV": 3.25, "band_gap_with_spin_orbit_eV": 2.75, "magnetic_order": "antiferromagnetic"}, "notes_on_the_results": {"notes": ["The gap with spin–orbit coupling is HSE06's, less the 0.50 eV that the coupling takes from the gap in r²SCAN on this structure."]}, "run_times": {"this_property": ["HSE06 single point with band energies (24 atoms, 3×3×3 k-mesh, bands at 7 k-points, spin-polarised): 10 min on 16 vCPUs (Intel Xeon)."]}}